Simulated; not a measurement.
{"formula": "TiSe", "space_group": "P6_3/mmc", "property": "shifts of the vibrations at Γ with pressure", "method": {"name": "harmonic modes at Γ, from force constants by displacements in r²SCAN, in cells with 2% less and more volume, with the shape and atoms relaxed, in the same magnetic order", "program": "The DFT code, with our own scripts for the modes and their slopes", "known_error": "In our only test on a metal, Sb, the slope was nearly twice the measured one, while in 14 insulators without moments, half of 62 measured slopes, all under 10 cm⁻¹ per GPa, were met within 0.4."}, "notes": ["A Grüneisen parameter is −d ln ν/d ln V, and a slope is that times the frequency over the bulk modulus, both at zero pressure and 0 K.", "In our tests, two codes' Grüneisen parameters differed by up to 0.15 for lines above 170 cm⁻¹, and mostly by up to 0.4 for those from 90 to 150, and none under 90 was compared. For a line near 90 cm⁻¹ that pressure softens fast, they were −5.9 and −4.4.", "In our tests on 20 non-magnetic metals in r²SCAN, 1.5 times the k-points along each axis changed the highest line's Grüneisen parameter by 3% or less in 18, and by 10 and 14% in the other two.", "The magnetic order lowers the symmetry, and so splits some lines. Their means are given.", "The k-points can move a metal's low modes far: in our tests a denser mesh raised one by half in one metal, and made a large imaginary one real in another.", "The remaining notes are on the crystal's structure and ground state.", "A real form can lie above another if it is made at high pressure or temperature. DFT can also misrank two forms, as r²SCAN puts rutile above anatase, and hcp Co above bcc.", "A non-collinear magnetic order, of which none was calculated, may be lower.", "Without a U, r²SCAN can turn an insulating sulfide or selenide with moments into a metal, as r²SCAN did GaV₄S₈ in our tests, though most such metals had no gap in HSE06 either."], "caution": "Some of these results are doubtful; see the notes after them.", "values": {"highest_mode_slope_cm-1_per_GPa": 3.4, "highest_mode_gruneisen_parameter": 0.89, "least_gruneisen_parameter_of_modes_from_50_cm-1": 0.89, "modes": [{"frequency_cm-1": 166, "symmetry": "E2g", "allowed_in": "Raman", "gruneisen_parameter": 1.4, "slope_cm-1_per_GPa": 3.1, "kinetic_energy_and_motion": "Se 100%"}, {"frequency_cm-1": 193, "symmetry": "B1g", "allowed_in": "neither Raman nor infrared", "gruneisen_parameter": 1.57, "slope_cm-1_per_GPa": 4.2, "kinetic_energy_and_motion": "Se 100%"}, {"frequency_cm-1": 207, "symmetry": "E2u", "allowed_in": "neither Raman nor infrared", "gruneisen_parameter": 1.76, "slope_cm-1_per_GPa": 5.0, "kinetic_energy_and_motion": "Ti 100%"}, {"frequency_cm-1": 241, "symmetry": "E1u", "allowed_in": "infrared", "gruneisen_parameter": 1.17, "slope_cm-1_per_GPa": 3.9, "kinetic_energy_and_motion": "Ti 62%, Se 38%; stretches Ti–Se"}, {"frequency_cm-1": 241, "symmetry": "A2u", "allowed_in": "infrared", "gruneisen_parameter": 1.69, "slope_cm-1_per_GPa": 5.6, "kinetic_energy_and_motion": "Ti 62%, Se 38%; stretches Ti–Se"}, {"frequency_cm-1": 279, "symmetry": "B2u", "allowed_in": "neither Raman nor infrared", "gruneisen_parameter": 0.89, "slope_cm-1_per_GPa": 3.4, "kinetic_energy_and_motion": "Ti 100%"}], "bulk_modulus_GPa": 73, "percent_change_of_axes_for_1_percent_of_volume": {"a": 0.47, "c": 0.07}}, "structure": {"cell": {"a": 3.549, "c": 6.62}, "sites": [["Ti", "2a", 0, 0, 0], ["Se", "2c", "1/3", "2/3", 0.25]], "relaxed_in": "r²SCAN", "starting_structure": "a measured one from the Crystallography Open Database"}, "ground_state": {"method": "r²SCAN", "program": "dft", "energy_above_hull_meV_per_atom": 34, "magnetic_order": "antiferromagnetic"}, "notes_on_the_results": {"notes": ["If it's really a metal, free electrons largely hide the infrared lines.", "Its harmonic spectrum, by frozen waves, has a mode of 48i cm⁻¹ at M, so the crystal may distort at 0 K, and all of this is for the undistorted structure. r²SCAN can invent an imaginary mode in a magnetic metal: in our test it gave a stable ferromagnet (hcp Co) a large one, in two programs.", "The remaining notes are on the crystal's structure and ground state.", "Its volume ends 6% larger and its cell's c ends 6% longer than in the measured structure from which it began, which is beyond the usual error.", "The crystal lies 34 meV per atom above another structure of this formula, one built by analogy with a form of TiS, in space group P-6m2.", "Only some starts reach its moments, and DFT often gives such a metal moments that the real one lacks, so this one's may not be real.", "In its magnetic order, a distortion strains the crystal by up to 0.4%, which is averaged out in the structure that is given."]}, "run_times": {"this_property": ["r²SCAN relaxation in a fixed cell, 6 runs (8 atoms, 600 k-points, spin-polarised): from 11 s (1 step) to 22 s (3 steps) on 16 vCPUs (AMD EPYC), summing to 93 s.", "r²SCAN finite-difference Γ-point phonons with their ground state, 3 runs (8 atoms, 600 k-points, spin-polarised): 8.5 to 9.1 min each on 16 vCPUs (AMD EPYC), summing to 26 min.", "Together these used 7.4 vCPU-hours."]}}